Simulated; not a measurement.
{"material": "amorphous Sn₄₅Zn₂₁Ga₂₀Zr₁₄ oxide", "nominal_atomic_percent": {"Ga": 7.43, "O": 62.83, "Sn": 16.73, "Zn": 7.81, "Zr": 5.2}, "how_its_cells_were_made": "The learned potential PET-MAD-S 1.6 cooled 6 melts of about 102 atoms (starting temperature 2900 to 3600 K) at 64 to 78 K/ps, with its pressure corrected to DFT's, to 45% of their starting temperature, and then to 300 K in a few ps. VASP, in r²SCAN+rVV10 without spin, then relaxed each glass's atoms and volume at 0 K. Springs kept the hot anions from pairing. So fast a quench leaves more disorder than a real glass has, and the composition may really crystallise or unmix.", "cells": 6, "density": {"method": "The volume that VASP's r²SCAN+rVV10 gave after the learned potential's quench.", "known_error": "It was 4% from the measured density (root mean square) in 45 oxide glasses and dense films.", "g_per_cm3": 6.08}, "thermal_conductivity": {"method": "Calculated by the harmonic theory of Allen and Feldman, in r²SCAN+rVV10 without spin, by our plane-wave PAW DFT code. That relaxed each cell's atoms again at its volume, to 0.003 eV/Å, and found its force constants by perturbation theory, at 500 eV and Γ. They were interpolated to 4×4×4 wavevectors, with the long-ranged forces of the Born charges. A mode's diffusivity sums its couplings to the others by the heat flux, and we gave that sum's delta function a Gaussian's standard deviation of 1 to 1.1 meV, which is four spacings of the lower half of the modes. The modes have Bose–Einstein statistics, and the structure is frozen at every temperature. Anharmonicity, the long free paths of sound waves, any electrons' heat and a film's interfaces are left out.", "known_error": "It usually reads low, and it failed its check on films. For about 55 bulk oxide glasses at room temperature, it gave a median 0.8 of the measured value, and 0.65 to 1.1 for eight in ten. About a quarter of those were measured as diffusivities, which we multiplied by our own heat capacities. For 19 oxide and nitride films the median was 0.8 too, but that range was 0.5 to 1.6, and it predicted the changes between one laboratory's films no better than assuming none. In–Zn and In–Ga–Zn oxides read 0.45 to 0.75, and no oxide of Hf or Zr could be checked. Other temperatures are nearly unchecked, and the cold values can be much lower still, as Si₃N₄'s was at 100 K.", "numerical_tests": "In tests on three to fourteen oxide cells each, other k-points, a higher cutoff or HSE06 moved the value at 300 K by under 2%. Twice the atoms moved Al₂O₃'s by 2%, and SiO₂'s by −1 ± 8%. VASP's force constants, with our own sum, agreed within 3% in two cells.", "at_300_k_w_per_m_k": 0.885, "its_standard_error_over_the_cells": 0.007, "by_cell_at_300_k_w_per_m_k": {"1": 0.869, "2": 0.858, "3": 0.892, "4": 0.895, "5": 0.89, "6": 0.905}, "thermal_diffusivity_at_300_k_mm2_per_s": 0.345, "by_temperature_w_per_m_k": {"100 K": 0.465, "150 K": 0.632, "200 K": 0.748, "250 K": 0.828, "300 K": 0.885, "400 K": 0.954, "500 K": 0.993, "600 K": 1.02}}, "minimum_thermal_conductivity": {"method": "Cahill and Pohl's formula, for comparison, with the speeds of sound from Voigt's averages of VASP's r²SCAN+rVV10 elastic constants. For those a learned potential proposed how the ions follow a strain.", "known_error": "For about 75 oxides and nitrides, the value at 300 K was a median 1.0 times the measured one, and 0.7 to 1.6 for eight in ten. Such cells' Young's moduli average about a fifth under the measured ones, so the speeds are probably a tenth low.", "longitudinal_and_transverse_speeds_km_per_s": [5.55, 2.86], "at_300_k_w_per_m_k": 1.0, "at_high_temperature_w_per_m_k": 1.2}, "thermodynamics": {"method": "Our harmonic sums over the same r²SCAN+rVV10 modes of our DFT code, at constant volume.", "known_error": "They weren't checked against measurements. They leave out anharmonicity, expansion, the glass transition and the configurational entropy.", "heat_capacity_j_per_g_k": {"100 K": 0.177, "150 K": 0.265, "200 K": 0.334, "250 K": 0.385, "300 K": 0.422, "400 K": 0.47, "500 K": 0.497, "600 K": 0.513}, "vibrational_entropy_at_300_k_j_per_k_and_mole_of_atoms": 20.0, "zero_point_energy_mev_per_atom": 67.2}, "vibrations": {"method": "Our sums over the same harmonic r²SCAN+rVV10 modes and Allen–Feldman diffusivities of our DFT code, with the cells pooled. A participation ratio is 1 where all atoms share a mode's energy equally.", "known_error": "They weren't checked against measurements. In four cells of various glasses, VASP's wavenumbers agreed within about 5 cm⁻¹ (root mean square). So small a cell describes the lowest band poorly, and overstates a localised mode's participation ratio.", "columns": ["per cent of the modes", "their mean diffusivity in mm²/s", "per cent of the conductivity at 300 K", "their mean participation ratio at Γ", "per cent of the infrared intensity at Γ, by the Born charges of every cell"], "by_wavenumber_per_cm": {"0 to 50": [1.2, 1.05, 4.9, 0.15, 0.2], "50 to 100": [7.1, 0.515, 13.8, 0.26, 1.0], "100 to 150": [10.4, 0.442, 17.0, 0.32, 1.7], "150 to 200": [9.9, 0.412, 14.7, 0.39, 4.2], "200 to 250": [9.4, 0.37, 12.0, 0.42, 5.9], "250 to 300": [8.7, 0.304, 8.7, 0.42, 8.4], "300 to 350": [6.9, 0.25, 5.4, 0.37, 9.6], "350 to 400": [6.0, 0.225, 4.0, 0.3, 10.3], "400 to 450": [5.6, 0.24, 3.7, 0.27, 11.9], "450 to 500": [6.1, 0.254, 3.9, 0.27, 12.2], "500 to 550": [5.9, 0.264, 3.6, 0.26, 10.7], "550 to 600": [5.6, 0.243, 2.9, 0.26, 8.5], "600 to 650": [5.2, 0.245, 2.4, 0.23, 6.7], "650 to 700": [4.5, 0.231, 1.8, 0.21, 3.3], "700 to 750": [3.8, 0.162, 0.9, 0.15, 2.4], "750 to 800": [2.7, 0.084, 0.3, 0.08, 1.9], "800 to 850": [0.8, 0.034, 0.0, 0.03, 0.6], "850 to 900": [0.2, 0.054, 0.0, 0.02, 0.4]}}, "dielectric_response": {"method": "Perturbation theory in r²SCAN+rVV10 by our DFT code, on a shifted 2×2×2 mesh, with the ions' part from the harmonic modes at Γ. One soft mode can dominate that part in a cell, so these are medians over every cell.", "known_error": "These weren't themselves checked against measurements. In 356 oxide cells both constants were a median 2% above those of a method in VASP, whose static constant erred by about 25% against measured oxides. That one was 1.6 to 1.8 times too high for five of nine films with much La or Zr, and only 0.4 to 0.6 of the four highest measured constants, those of Nb₂O₅, SrTa₂O₆, LaLuO₃ and a bismuth borate.", "electronic_dielectric_constant": 4.19, "static_dielectric_constant": 15.4, "mean_born_charges_e": {"Ga": 3.07, "O": -2.15, "Sn": 4.11, "Zn": 2.24, "Zr": 5.02}}, "run_times": ["r²SCAN+rVV10 relaxation, perturbation theory with a field and Allen–Feldman sums in our DFT code, 6 runs (100 to 102 atoms): 614 to 839 s each on 16 vCPUs (AMD EPYC)."]}